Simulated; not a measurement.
{"formula": "NpSbTe4", "space_group": "C2/m", "property": "band gap", "method": {"name": "HSE06, without phonons or spin–orbit coupling", "program": "dft", "known_error": "In our tests HSE06 left no gap in two magnets that are measured to have one of about 1 eV or more."}, "notes": ["The calculation keeps the crystal's symmetry, so it could miss a gap that needs orbitals or charges to order, or atoms to pair.", "The remaining notes are on the crystal's structure and ground state.", "A partly filled 5f shell has several states in r²SCAN, and a calculation can end in one that is up to 0.1 eV per atom above the lowest, with another gap and another ranking of the magnetic orders. In our tests, r²SCAN's volumes for metals with moments on uranium, plutonium or americium ran from 6% too small to 15% too large.", "The ground state's moments on neptunium are the spins alone, without the orbital moments that spin–orbit coupling brings. The real moments on neptunium, and their order, may be quite different, and in many such metals they vanish.", "DFT can miss strong correlation in the 5f bands of neptunium, so the real states at the Fermi level may be quite different.", "r²SCAN+rVV10 can give a metal moments that are too large, or that the real one lacks, and can choose the wrong order."], "caution": "The crystal's structure or ground state is in some doubt; see the notes after the results.", "values": {"band_gap_eV": 0.0}, "structure": {"cell": {"a": 15.416, "b": 4.198, "c": 7.498, "beta": 120.34}, "sites": [["Np", "2a", 0, 0, 0], ["Sb", "2d", 0, 0.5, 0.5], ["Te", "4i", 0.136, 0, 0.8078], ["Te", "4i", 0.368, 0, 0.6918]], "relaxed_in": "r²SCAN+rVV10", "starting_structure": "a guess, made by putting other elements into a known structure and scaling its cell"}, "ground_state": {"method": "r²SCAN+rVV10", "program": "dft", "energy_above_hull_meV_per_atom": 202, "band_gap_eV": 0.0, "band_gap_with_spin_orbit_eV": 0.0, "magnetic_order": "antiferromagnetic"}, "notes_on_the_results": {"notes": ["The remaining notes are on the crystal's structure and ground state.", "Against the structure on which the magnetic orders were first compared, the lowest one's relaxation strains the crystal by up to 2.5%."]}, "run_times": {"this_property": ["HSE06 single point with band energies, with its SCF unconverged, 2 runs (12 atoms, 48 k-points, bands at 12 k-points, spin-polarised): 3.2 to 6.3 min each on 32 vCPUs (Intel Xeon).", "PBEsol+U single point, 3 runs (12 atoms, 8 k-points, spin-polarised): 70 s to 3.4 min each on 4 vCPUs (Intel Xeon), summing to 5.9 min.", "PBEsol+U search for the lowest filling of the orbitals (12 atoms, 8 k-points, spin-polarised, light settings): 4.6 min on 4 vCPUs (Intel Xeon).", "HSE06 single point with band energies (12 atoms, 48 k-points, bands at 12 k-points, spin-polarised): 85 min on 32 vCPUs (Intel Xeon).", "Together these used 51 vCPU-hours."]}}